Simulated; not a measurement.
{"formula": "Mg2HfO4", "space_group": "Fd-3m", "property": "spin–orbit splittings at the band edges", "method": {"name": "r²SCAN with spin–orbit coupling", "program": "dft", "known_error": "In our tests on 11 semiconductors with no atom heavier than tellurium, r²SCAN's split-off energies were typically 5% under the measured ones (in Carrier and Wei, arXiv:cond-mat/0403409), while its gaps are usually too narrow, and its spin splittings have had only one test against measurement (Sakano et al., arXiv:1205.3005)."}, "notes": ["The bands, and so the gap, were made self-consistent with spin–orbit coupling, with no atom moved.", "The crystal has an inversion, which with time reversal keeps every level twofold, so no band's spins are split.", "The remaining notes are on the crystal's structure and ground state.", "The gap in r²SCAN is typically 20 to 30% too narrow, by our tests."], "values": {"r²SCAN_gap_without_the_coupling_eV": 5.22, "r²SCAN_gap_with_the_coupling_eV": 5.22, "valence_top_at": "X", "conduction_bottom_at": "Γ", "valence_spin_splitting_meV": 0, "valence_spin_splitting_coefficient_α_eV_Å": 0, "conduction_spin_splitting_meV": 0, "conduction_spin_splitting_coefficient_α_eV_Å": 0}, "structure": {"origin_choice": 2, "cell": {"a": 8.603}, "sites": [["Mg", "16c", 0, 0, 0], ["Hf", "8b", 0.375, 0.375, 0.375], ["O", "32e", 0.2433, 0.2433, 0.2433]], "relaxed_in": "r²SCAN", "starting_structure": "a calculated one from the Open Quantum Materials Database"}, "ground_state": {"method": "r²SCAN", "program": "dft", "energy_above_hull_meV_per_atom": 78, "magnetic_order": "none"}, "notes_on_the_results": {"notes": ["Without the coupling, neither edge is a threefold level that lies clear of the other bands, so no split-off energy is given."]}, "run_times": {"this_property": ["r²SCAN+SOC single point with band energies (14 atoms, 4×4×4 k-mesh, with a search for the band edges over many further k-points): 7 s on 16 vCPUs (AMD EPYC)."]}}